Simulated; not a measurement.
{"formula": "C18H13BF2N2O3", "space_group": "P-1", "property": "relaxed structure and formation energy", "method": {"name": "r²SCAN+rVV10", "program": "dft", "known_error": "On molecular and organic crystals with hydrogen in our tests, none with a Hubbard U, it put 14 formation energies 0.1 eV per atom below their measured enthalpies, and made volumes 5% too small, on average. Its competing phases and elements may have used any of our builds. Put on one zero, their energies agreed within 0.13 meV per atom in nine of ten, but about one magnetic run in fifty ended in another state."}, "notes": ["The hull is built from a list of measured and predicted phases of these elements, in the same method. Most of those were relaxed by a learned potential and then loosely by DFT, which in a few left the potential's cell as it was.", "The formation energy leaves out zero-point energy, which matters with so much hydrogen.", "The cohesive energy is relative to free atoms, and not to free molecules.", "An organic compound can lie far above the hull and still keep, since its bonds change only over high barriers.", "The groups are judged by their atoms' distances, and leave out bonds to metals.", "A label such as C1 counts that element's sites, in the structure's order.", "The formation energy is relative to graphite, H₂ molecules, α-rhombohedral B, O₂ molecules, N₂ molecules and F₂ molecules.", "Our list of phases has no other structure of this formula, so none was compared."], "caution": "Some of these results are doubtful; see the notes after them.", "values": {"formation_energy_eV_per_atom": -0.334, "energy_above_hull_meV_per_atom": 272, "cohesive_energy_eV_per_atom": 5.34, "band_gap_eV": 1.57, "gap_is_direct": false, "least_direct_gap_eV": 1.59, "density_g_per_cm3": 1.6, "volume_Å3_per_atom": 9.42, "magnetic_order": "none", "covalent_groups_of_non_metals_per_formula_unit": {"C18H13BF2N2O3": 1}, "dimensions_of_bonding": 0, "is_polar": false, "nearest_neighbours_Å": {"C–H": 1.08, "C–O": 1.22, "C–N": 1.36, "C–C": 1.38, "B–F": 1.39}, "neighbours": {"C1": "1 O at 1.34 Å and 2 C at 1.40 Å", "C2, C4, C6, C9, C10, C11, C13 and C16": "1 H at 1.08 Å and 2 C at 1.38 to 1.42 Å (C–C–C 107 to 121°)", "C3 and C12": "1 H at 1.10 Å, 1 O at 1.22 Å and 1 C at 1.46 Å (O–C–C 121°)", "C5": "3 H at 1.09 Å and 1 O at 1.43 Å", "C7, C15, C17 and C18": "1 N at 1.36 to 1.38 Å and 2 C at 1.41 to 1.46 Å", "C8 and C14": "3 C at 1.40 to 1.45 Å", "H1, H2, H3, H4, H5, H6, H7, H8, H9, H10, H11, H12 and H13": "1 C at 1.08 to 1.10 Å", "B": "2 F at 1.39 Å (110° apart) and 2 N at 1.55 Å", "O1 and O3": "1 C at 1.22 Å", "O2": "2 C at 1.34 and 1.43 Å (117° apart)", "N1 and N2": "2 C at 1.36 to 1.38 Å (108° apart) and 1 B at 1.55 Å", "F1 and F2": "1 B at 1.39 Å"}, "lowest_mixture_of_other_formulas": [{"formula": "C", "share_of_atoms": 0.449}, {"formula": "NH4F", "space_group": "P-43m", "share_of_atoms": 0.308, "formation_energy_eV_per_atom": -0.962, "structure_is_from": "our own calculations"}, {"formula": "H3BO3", "space_group": "P-1", "share_of_atoms": 0.179, "formation_energy_eV_per_atom": -1.633, "structure_is_from": "the Materials Project"}, {"formula": "CH4", "space_group": "I-43m", "share_of_atoms": 0.064, "formation_energy_eV_per_atom": -0.258, "structure_is_from": "the Materials Project"}], "energy_above_that_mixture_meV_per_atom": 272}, "structure": {"cell": {"a": 8.258, "b": 8.204, "c": 11.063, "alpha": 100.53, "beta": 92.23, "gamma": 92.91}, "sites": [["C", "2i", 0.0101, 0.077, 0.354], ["C", "2i", 0.0277, 0.9596, 0.2466], ["C", "2i", 0.0914, 0.5014, 0.1969], ["C", "2i", 0.1072, 0.1214, 0.8191], ["C", "2i", 0.1295, 0.2912, 0.5102], ["C", "2i", 0.1446, 0.8958, 0.6024], ["C", "2i", 0.2435, 0.6001, 0.2301], ["C", "2i", 0.2646, 0.0924, 0.7778], ["C", "2i", 0.279, 0.9809, 0.6669], ["C", "2i", 0.3119, 0.136, 0.058], ["C", "2i", 0.3207, 0.6397, 0.348], ["C", "2i", 0.3703, 0.6262, 0.7336], ["C", "2i", 0.3744, 0.1967, 0.1761], ["C", "2i", 0.4077, 0.1754, 0.8472], ["C", "2i", 0.42, 0.1936, 0.9765], ["C", "2i", 0.46, 0.7353, 0.3383], ["C", "2i", 0.467, 0.7532, 0.2135], ["C", "2i", 0.4786, 0.7134, 0.8344], ["H", "2i", 0.0443, 0.3771, 0.4838], ["H", "2i", 0.0478, 0.4786, 0.0996], ["H", "2i", 0.0885, 0.2436, 0.5905], ["H", "2i", 0.0914, 0.2131, 0.9008], ["H", "2i", 0.1483, 0.9339, 0.2158], ["H", "2i", 0.1611, 0.8071, 0.5195], ["H", "2i", 0.2031, 0.0576, 0.0309], ["H", "2i", 0.2489, 0.3547, 0.5299], ["H", "2i", 0.2579, 0.5648, 0.7581], ["H", "2i", 0.282, 0.5952, 0.4287], ["H", "2i", 0.3234, 0.1825, 0.2621], ["H", "2i", 0.3983, 0.9529, 0.6345], ["H", "2i", 0.4491, 0.2181, 0.5896], ["B", "2i", 0.2947, 0.6533, 0.0089], ["O", "2i", 0.0142, 0.4469, 0.2741], ["O", "2i", 0.1466, 0.1576, 0.4089], ["O", "2i", 0.4025, 0.6225, 0.6263], ["N", "2i", 0.3326, 0.6688, 0.1491], ["N", "2i", 0.4513, 0.7168, 0.9552], ["F", "2i", 0.1663, 0.7506, 0.9885], ["F", "2i", 0.2542, 0.4886, 0.9555]], "relaxed_in": "r²SCAN+rVV10", "before_relaxation": {"source": "a measured one from the Crystallography Open Database", "space_group": "P-1", "cell": {"a": 8.358, "b": 8.488, "c": 11.173, "alpha": 101.29, "beta": 91.68, "gamma": 93.78}, "sites": [["C", "2i", 0.0076, 0.0732, 0.3506], ["C", "2i", 0.0242, 0.9555, 0.2456], ["C", "2i", 0.0961, 0.5062, 0.1988], ["C", "2i", 0.1096, 0.1244, 0.8187], ["C", "2i", 0.1314, 0.2857, 0.5036], ["C", "2i", 0.1439, 0.8976, 0.6075], ["C", "2i", 0.2492, 0.6024, 0.2311], ["C", "2i", 0.264, 0.0938, 0.779], ["C", "2i", 0.2774, 0.9807, 0.6709], ["C", "2i", 0.3161, 0.1359, 0.0571], ["C", "2i", 0.3267, 0.6414, 0.3463], ["C", "2i", 0.367, 0.631, 0.7371], ["C", "2i", 0.3787, 0.1947, 0.1732], ["C", "2i", 0.4071, 0.1778, 0.8483], ["C", "2i", 0.4207, 0.1925, 0.9755], ["C", "2i", 0.4645, 0.7342, 0.3356], ["C", "2i", 0.4713, 0.7513, 0.213], ["C", "2i", 0.4767, 0.7169, 0.8373], ["H", "2i", 0.0572, 0.359, 0.4784], ["H", "2i", 0.0574, 0.4813, 0.1159], ["H", "2i", 0.0902, 0.2463, 0.5744], ["H", "2i", 0.0972, 0.2016, 0.8912], ["H", "2i", 0.1281, 0.9309, 0.2188], ["H", "2i", 0.1558, 0.8203, 0.5349], ["H", "2i", 0.2198, 0.0691, 0.0355], ["H", "2i", 0.237, 0.3432, 0.5256], ["H", "2i", 0.2691, 0.5795, 0.7557], ["H", "2i", 0.2909, 0.6099, 0.4186], ["H", "2i", 0.3326, 0.1786, 0.2469], ["H", "2i", 0.3808, 0.9609, 0.6406], ["H", "2i", 0.4584, 0.2212, 0.6005], ["B", "2i", 0.2977, 0.6526, 0.0113], ["O", "2i", 0.0185, 0.4583, 0.2753], ["O", "2i", 0.1459, 0.1516, 0.4044], ["O", "2i", 0.3987, 0.6245, 0.6312], ["N", "2i", 0.3366, 0.6676, 0.1494], ["N", "2i", 0.4505, 0.7181, 0.9567], ["F", "2i", 0.1698, 0.7422, 0.9931], ["F", "2i", 0.2601, 0.492, 0.9568]]}}, "measured": ["Measured at 150 K: a = 8.358 Å, b = 8.488 Å, c = 11.173 Å, α = 101.29°, β = 91.68° and γ = 93.78° (Inorganic Chemistry, 2011; COD 4325039). The relaxed volume is 5.1% smaller. In the measured cell, the relaxed fractional coordinates put every atom but H within 0.11 Å of its measured place, and every H within 0.20 Å. A measured place of H is often rough, above all where it was found with X-rays, which hardly see H and put it too near the atom that it is bonded to."], "notes_on_the_results": {"notes": ["DFT reaches this structure both by itself and after a learned potential has taken the relaxation's first steps. No distortion of lower symmetry was looked for, except any that an order of spins or orbitals brings, so the crystal may be unstable against one.", "Its volume ends 5% smaller than in the measured structure from which it began. The calculation leaves out thermal and zero-point expansion.", "The strongest bonds, judged by their lengths, form separate C₁₈H₁₃BO₃N₂F₂ groups, and the shortest contact between those is H–H at 2.15 Å. Between atoms other than H it is C–F at 2.88 Å.", "The NH₄F in the mixture lies 11 meV per atom below a measured form, which is in space group P6_3mc (COD 2107259).", "No moments survive from a start with parallel spins.", "The band gap is indirect, from the zone-boundary point k = (0.5, 0, −0.5) to the zone-boundary point k = (0.5, −0.5, 0). The least direct gap lies at a point near k = (−0.26, 0.29, 0.03). Here k is in the reciprocal axes of the conventional cell.", "In our tests on crystals of molecules, so narrow a gap in r²SCAN+rVV10 was typically 25 to 40% narrower than HSE06's, which may itself be too narrow."]}, "run_times": {"relaxation_and_ground_state": ["The learned potential PET-MAD, first guess at the structure, which DFT may not use (78 atoms): 54 s on 4 vCPUs (AMD EPYC).", "r²SCAN+rVV10 single point, 2 runs (78 atoms, 12 k-points, spin-polarised): 11 to 13 s each on 16 vCPUs (AMD EPYC).", "r²SCAN+rVV10 relaxation, 4 runs (78 atoms): from 10 s (12 k-points, 2 steps) to 36 s (12 k-points, 15 steps) on 16 vCPUs (AMD EPYC), summing to 94 s.", "r²SCAN+rVV10 single point with band energies, 2 runs (78 atoms, 12 k-points): 19 s (bands at 59 k-points) and 24 s (bands at 84 k-points) on 16 vCPUs (AMD EPYC).", "Together these used 47 vCPU-minutes."]}}